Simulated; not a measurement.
{"formula": "MnZr6I12", "space_group": "R-3", "property": "dielectric response", "method": {"name": "PBEsol+U (U = 3.9 eV on Mn) perturbation theory, at 0 K", "program": "dft", "known_error": "In our tests of PBEsol on magnetic insulators, nearly all with a U, the electronic permittivity was typically 17% above the measured one (17 crystals, whose mean errors ran from 5 to 40%), and the static one typically 15% off, mostly too high, and at worst by about 43% (19, many measured at room temperature)."}, "notes": ["HSE06, or a U, can also open a gap in a crystal that is really a metal, and an insulator's response then doesn't apply to it.", "The remaining notes are on the crystal's structure and ground state.", "Without a U, r²SCAN+rVV10 can turn an insulating oxide or halide with moments into a metal.", "r²SCAN+rVV10 can give a metal moments that are too large, or that the real one lacks, and can choose the wrong order."], "caution": "The crystal's structure or ground state is in some doubt; see the notes after the results.", "structure": {"cell": {"a": 14.802, "c": 10.121}, "sites": [["Mn", "3a", 0, 0, 0], ["Zr", "18f", 0.0428, 0.1495, 0.8596], ["I", "18f", 0.0223, 0.5863, 0.6646], ["I", "18f", 0.0517, 0.1789, 0.3292]], "relaxed_in": "r²SCAN+rVV10", "starting_structure": "a calculated one from the Materials Cloud three-dimensional crystals database, as copied in the data set Massive Atomic Diversity"}, "values": {"static_permittivity": null, "electronic_permittivity": null, "ionic_permittivity": null, "refractive_index": null, "principal_refractive_indices": null, "birefringence": null, "reflectance_below_the_gap": null, "electronic_polarisability_Å3_per_formula_unit": null, "static_permittivity_tensor": null, "electronic_permittivity_tensor": null, "born_charges_e": null, "infrared_active_frequencies_cm-1": null, "permittivity_that_each_adds": null, "other_optical_frequencies_cm-1": null, "highest_polar_longitudinal_frequency_cm-1": null}, "ground_state": {"method": "r²SCAN+rVV10", "program": "dft", "energy_above_hull_meV_per_atom": 0, "magnetic_order": "ferromagnetic", "kind_of_order_is_decided_in_this_method": false}, "notes_on_the_results": {"notes": ["No permittivity is given. In r²SCAN+rVV10 the gap is under 0.3 eV, so the crystal was relaxed again in PBEsol+U, with a U of 3.9 eV on Mn. These results are for that crystal, and the structure that is given is the one from which it began. The new cell is 3.3% smaller. In PBEsol+U the crystal has no gap, so it screens a steady field completely.", "The crystal has no gap in r²SCAN+rVV10, and a separate run found one of 0.27 eV in HSE06. Spin–orbit coupling, which is left out, may narrow or close this gap. In our tests on 207 iodides, it took 0.2 eV off the gap in the median, and up to 0.5.", "The remaining notes are on the crystal's structure and ground state.", "The magnetic order is undecided, since the lowest states are too close to rank with confidence.", "The ground state's Fermi level lies about 0.3 eV above a gap of about 1.0 eV, with 1 electron between them for every 19 atoms."]}, "run_times": {"this_property": ["r²SCAN+U+rVV10 single point, 2 runs (19 atoms, spin-polarised): 25 s (3×3×3 k-mesh) and 29 s (162 k-points) on 16 vCPUs.", "r²SCAN+U+rVV10 single point, 2 runs (19 atoms, 2×2×2 k-mesh, spin-polarised, light settings): 23 to 26 s each on 4 vCPUs (Intel Xeon).", "r²SCAN+U+rVV10 relaxation (19 atoms, 4×4×4 k-mesh, spin-polarised, 4 steps): 17 s on 16 vCPUs (AMD EPYC).", "r²SCAN+U+rVV10 search for the lowest filling of the orbitals (19 atoms, 4 k-points, spin-polarised, light settings): 1.7 min on 4 vCPUs (Intel Xeon).", "PBEsol+U single point (19 atoms, 3×3×3 k-mesh, spin-polarised): 37 s on 4 vCPUs (Intel Xeon).", "PBEsol+U single point (19 atoms, 162 k-points): 27 s on 16 vCPUs (Intel Xeon).", "PBEsol+U relaxation (19 atoms, 4×4×4 k-mesh, 8 steps): 31 s on 16 vCPUs (Intel Xeon).", "PBEsol+U single point with band energies (19 atoms, 162 k-points, bands at 89 k-points): 18 s on 16 vCPUs (AMD EPYC).", "Together these used 52 vCPU-minutes."]}}